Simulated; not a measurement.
{"formula": "HfZr3", "space_group": "Imm2", "property": "Bader charges", "method": {"name": "r²SCAN, with Bader's analysis of an all-electron density by linearised augmented plane waves (LAPW), on the structure that was relaxed by PAW", "program": "The DFT code, after a first analysis in the DFT code", "known_error": "LAPW is used since a first analysis by PAW showed a very flat density between the atoms. There a small change of the density can create, remove or multiply the electrons outside the atoms, and the DFT code warns that even a small error or strain can change an atom's charge by over 1 e. We give no figure for LAPW's own error, and these values are for one functional, one volume and one k-mesh, and for its default basis. A larger basis can still change or remove a faint maximum."}, "notes": ["Sites are numbered by element in the order of the structure's list, and are given only where an element's atoms differ by 0.05 e or more.", "A Bader charge is not an oxidation state: in a salt it's usually smaller, and in an alloy it also counts how the atoms share the space.", "Our own script averages the atoms' charges, and gives any maximum of the density on a bond between two like atoms of a non-metal or metalloid to those atoms.", "Electrons between the atoms, as in an electride, count as an atom's unless the density has a maximum there.", "The values leave out spin–orbit coupling."], "values": {"mean_charges_e": {"Hf": -0.51, "Zr": 0.17}, "charges_of_unlike_sites_e": {"Zr1": 0.25, "Zr2": 0.13}, "mean_basin_volumes_Å3": {"Hf": 26.3, "Zr": 22.2}}, "structure": {"cell": {"a": 3.233, "b": 10.249, "c": 5.605}, "sites": [["Hf", "2a", 0, 0, 0], ["Zr", "2b", 0, 0.5, 0.0023], ["Zr", "4d", 0, 0.2513, 0.6684]], "relaxed_in": "r²SCAN", "starting_structure": "a calculated one from the Alexandria database"}, "ground_state": {"method": "r²SCAN", "program": "dft", "energy_above_hull_meV_per_atom": 35, "magnetic_order": "none"}, "notes_on_the_results": {"notes": ["LAPW finds no maxima of the density that belong to no atom, but a small change of the density could create some.", "A run by PAW on the same build, with a cutoff of 700 eV, has no electrons outside the atoms, and the same charges within 0.01 e."]}, "run_times": {"this_property": ["r²SCAN single point with Bader charges (4 atoms, 2,304 k-points): 84 s on 4 vCPUs (Intel Xeon).", "r²SCAN all-electron LAPW single point with Bader charges (4 atoms, 2,304 k-points): 2.9 min on 4 vCPUs (Intel Xeon).", "r²SCAN single point with Bader charges (4 atoms, 2,304 k-points, 700 eV cutoff): 1.8 min on 4 vCPUs (Intel Xeon).", "Together these used 25 vCPU-minutes."]}}